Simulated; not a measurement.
{"formula": "Sn3(AsO4)F3", "space_group": "R3", "property": "effective masses", "method": {"name": "r²SCAN without spin–orbit coupling or phonons, as the bare bands' conductivity masses, averaged over each edge's carriers at 300 K", "program": "The DFT code and BoltzTraP2 26.3.1", "known_error": "We have no test on bands as narrow as its holes', whose masses depend strongly on the functional, and whose real carriers often hop as small polarons, while in our tests the electrons' masses of 12 semiconductors were 8% off HSE06's."}, "notes": ["A carrier's mass is the harmonic mean over directions.", "The distance to the next band is the least at one k-point, among the states within 0.1 eV of the edge.", "Spin–orbit coupling on its heavy atoms can change the masses markedly.", "Coordinates of k are in the reciprocal axes of the conventional cell.", "The remaining notes are on the crystal's structure and ground state.", "The gap in r²SCAN is typically 20 to 30% too narrow, by our tests."], "values": {"electron_mass_mₑ": 1.4, "electron_masses_by_direction_mₑ": {"in the ab plane": 1.3, "along c": 1.9}, "electron_density_of_states_mass_mₑ": 4.6, "effective_density_of_conduction_states_at_300_K_per_cm3": 2.4e+20, "conduction_bottom_at": "near k = (0.39, 0.51, 0.39)", "distance_to_the_next_conduction_band_eV": 0.3, "hole_mass_mₑ": 4.2, "hole_masses_by_direction_mₑ": {"in the ab plane": 4.4, "along c": 3.8}, "hole_density_of_states_mass_mₑ": 9.6, "effective_density_of_valence_states_at_300_K_per_cm3": 7.5e+20, "valence_top_at": "near k = (0, 0.67, 0.48)", "distance_to_the_next_valence_band_eV": 0.0}, "structure": {"cell": {"a": 12.159, "c": 4.744}, "sites": [["Sn", "9b", 0.0938, 0.5454, 0], ["As", "3a", 0, 0, 0.8371], ["O", "3a", 0, 0, 0.4778], ["O", "9b", 0.0544, 0.1515, 0.9385], ["F", "9b", 0.1295, 0.3977, 0.0729]], "relaxed_in": "r²SCAN", "starting_structure": "a calculated one from the Alexandria database"}, "ground_state": {"method": "r²SCAN", "program": "dft", "energy_above_hull_meV_per_atom": 163, "magnetic_order": "none"}, "run_times": {"this_property": ["r²SCAN single point with band energies, 2 runs (11 atoms, 54 k-points): 7 s (bands at 2 k-points) and 17 s (bands at 62 k-points) on 4 vCPUs (AMD EPYC).", "r²SCAN single point with band energies, 4 runs (11 atoms, 54 k-points): from 10 s (bands at 266 k-points) to 18 s (bands at 320 k-points) on 16 vCPUs (AMD EPYC), summing to 56 s.", "BoltzTraP2, band interpolation and Boltzmann transport (11 atoms, 5 bands, 556 irreducible k-points): 7 s on 4 vCPUs (AMD EPYC).", "Together these used 17 vCPU-minutes."]}}